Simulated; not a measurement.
{"formula": "Rb5Nb2S4Br9", "space_group": "Immm", "property": "electric field gradients and quadrupole couplings", "method": {"name": "r²SCAN+rVV10", "program": "dft", "known_error": "In our tests on 74 crystals, 83 quadrupole couplings of various elements lay typically 10% from the measured ones, and within 25% four times in five, though small ones can be far off."}, "notes": ["The gradients are for atoms at rest. Vzz is the tensor's principal value of largest size. A coupling is the size of eQVzz/h, for the isotope's tabulated quadrupole moment Q (Stone, IAEA, INDC(NDS)-0833, 2021). A site's number counts its element's sites in the structure's order.", "The remaining notes are on the crystal's structure and ground state.", "The gap in r²SCAN+rVV10 is typically 20 to 30% too narrow, by our tests."], "structure": {"cell": {"a": 7.251, "b": 10.454, "c": 16.154}, "sites": [["Rb", "2a", 0, 0, 0], ["Rb", "8l", 0, 0.2774, 0.3393], ["Nb", "4j", 0.5, 0, 0.4107], ["S", "8n", 0.2448, 0.4037, 0], ["Br", "2b", 0, 0.5, 0.5], ["Br", "8l", 0, 0.2409, 0.1319], ["Br", "8m", 0.2512, 0, 0.2876]], "relaxed_in": "r²SCAN+rVV10", "starting_structure": "a guess, made by putting other elements into another crystal's structure, and relaxing or resizing it with learned potentials"}, "values": {"sites": {"Rb1": {"Vzz_1e21_V_per_m2": -3.5, "asymmetry": 0.42, "isotope": "87Rb", "quadrupole_coupling_size_MHz": 11.3, "highest_NQR_line_MHz": 5.8}, "Rb2": {"Vzz_1e21_V_per_m2": -1.93, "asymmetry": 0.33, "isotope": "87Rb", "quadrupole_coupling_size_MHz": 6.23, "highest_NQR_line_MHz": 3.17}, "Nb": {"Vzz_1e21_V_per_m2": 11.1, "asymmetry": 0.23, "isotope": "93Nb", "quadrupole_coupling_size_MHz": 85.9, "highest_NQR_line_MHz": 14.3}, "S": {"Vzz_1e21_V_per_m2": 18.5, "asymmetry": 0.21, "isotope": "33S", "quadrupole_coupling_size_MHz": 31.1, "highest_NQR_line_MHz": 15.7}, "Br1": {"Vzz_1e21_V_per_m2": -0.77, "asymmetry": 0.07, "Vzz_axis": "along c", "isotope": "79Br", "quadrupole_coupling_size_MHz": 5.73, "highest_NQR_line_MHz": 2.87}, "Br2": {"Vzz_1e21_V_per_m2": 26.2, "asymmetry": 0.05, "Vzz_axis": "towards a neighbouring Nb", "isotope": "79Br", "quadrupole_coupling_size_MHz": 196, "highest_NQR_line_MHz": 97.8}, "Br3": {"Vzz_1e21_V_per_m2": 22.3, "asymmetry": 0.13, "Vzz_axis": "towards a neighbouring Nb", "isotope": "79Br", "quadrupole_coupling_size_MHz": 166, "highest_NQR_line_MHz": 83.3}}}, "ground_state": {"method": "r²SCAN+rVV10", "program": "dft", "energy_above_hull_meV_per_atom": 0, "magnetic_order": "none"}, "notes_on_the_results": {"notes": ["By Löwdin's projections, Br1's p orbital along the axis of Vzz holds 1.93 electrons, and the two across it 1.93 each on average; Br2's p orbital along the axis of Vzz holds 1.68 electrons, and the two across it 1.93 each on average; Br3's p orbital along the axis of Vzz holds 1.70 electrons, and the two across it 1.92 each on average. These counts move charge from anions to cations, so they compare only between sites with like neighbours, and to about 0.03 electron. In our tests such counts followed large changes of a gradient, but not always those of about 10%."]}, "run_times": {"this_property": ["r²SCAN+rVV10 single point with electric field gradients (20 atoms, 72 k-points): 17 s on 16 vCPUs (Intel Xeon).", "r²SCAN+rVV10 single point (20 atoms, 72 k-points): 10 s on 16 vCPUs (AMD EPYC).", "Together these used 7.2 vCPU-minutes."]}}